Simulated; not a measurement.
{"formula": "FePt4Ag", "space_group": "P4/mmm", "property": "magnetocrystalline anisotropy and orbital moments", "method": {"name": "r²SCAN with spin–orbit coupling, in the projected form, by second variation, summed by tetrahedra", "program": "dft", "known_error": "On 20 ferromagnetic metals in our tests, given their measured structures and orders, it had the measured easy direction for 16 and the anisotropy constant within a factor of two for 10, but another order can reverse its sign. r²SCAN has no unique form for spins that can tilt. On 60 random magnets with small cells, in the DFT code but with smearing, older PAW data and coarser k-meshes, the spin–orbit part in its multicollinear form, which we trust less, differed from the projected form's by a median of 21%, and had the other sign for 6. In the projected form, second variation came within 10% of self-consistent runs for 56 of the 58 of those that had both."}, "notes": ["The anisotropy field is 2K/M, the magnetic hardness is √(K/μ₀M²), and the bound on the energy product is for a coercivity as large as that field.", "With so heavy an element, second variation can be a third off a self-consistent result.", "The anisotropy is for 0 K, and includes the dipolar energy. We haven't tested the orbital moments against measurements.", "An element's sites are numbered as they come in the structure.", "The remaining notes are on the crystal's structure and ground state.", "r²SCAN puts the magnetic metals Cr, Fe and Co too low in energy beside many of their compounds, so one that has been made can seem unstable, most of all where that element is among its competing phases.", "r²SCAN can give a metal moments that are too large, or that the real one lacks, and can choose the wrong order."], "caution": "The crystal's structure or ground state is in some doubt; see the notes after the results.", "structure": {"cell": {"a": 2.75, "c": 11.993}, "sites": [["Fe", "1a", 0, 0, 0], ["Pt", "2g", 0, 0, 0.3225], ["Pt", "2h", 0.5, 0.5, 0.1508], ["Ag", "1d", 0.5, 0.5, 0.5]], "relaxed_in": "r²SCAN", "starting_structure": "a calculated one from the Alexandria database"}, "values": {"anisotropy_constant_MJ_per_m3": 3.51, "anisotropy_energy_meV_per_magnetic_atom": 2.0, "easy_axis": "c", "direction_is_clear_of_the_k_point_error": true, "anisotropy_field_T": 17, "magnetic_hardness_parameter": 4.05, "bound_on_the_energy_product_kJ_per_m3": 54, "spin_magnetisation_T": 0.52, "orbital_moments_μB": {"spins along c": {"Fe": 0.069, "Pt1": 0.006, "Pt2": 0.053}, "spins along a": {"Fe": 0.071, "Pt1": 0.01, "Pt2": 0.065}}}, "ground_state": {"method": "r²SCAN", "program": "dft", "energy_above_hull_meV_per_atom": 76, "magnetic_order": "ferromagnetic", "kind_of_order_is_decided_in_this_method": false}, "notes_on_the_results": {"notes": ["Spin–orbit coupling is added to the collinear state by second variation. In r²SCAN the spin moments within atomic spheres are Fe 3.36, Pt1 0.06, Pt2 0.32 μB. The magnetic atoms are taken to be those of Fe.", "The easy axis is c. Spins at right angles to it, along a, cost 1.99 meV per magnetic atom more, so K = 3.51 MJ/m³, to within about 0.22 from the k-points and how they are summed.", "In meV per magnetic atom, the energy along a less that along c is made of +1.99 from spin–orbit coupling in second variation with smearing, +0.14 from removing the smearing and −0.14 from the dipolar fields between the atoms (without a sample's shape). Half the change in each element's spin–orbit energy is Fe −0.53, Pt +1.45, Ag +0.02. That splits what two elements cause together equally between them, and would add up to the first part if second order were exact. Here the shares add up to +0.95, which is far from it, so they are at best a rough guide to which element causes the anisotropy.", "Orbital moments are means over a site's atoms, projected on orthogonalised (Löwdin) atomic orbitals, in second variation, and positive where parallel to the atom's spin.", "The dipolar part is summed over the spin density of the run without spin–orbit coupling. It leaves out each atom's field on itself, taking an atom to be all the points that lie nearest to it.", "In its projected form, r²SCAN sees the spin density only along the direction that is being tested, so a tilt of the spins away from that direction has no exchange field.", "By the DFT code's own check, second variation's spin–orbit part may be off even in sign, through terms of higher order in the coupling or too coarse a k-mesh.", "The finest k-mesh has 10,800 points. The directions' energies are summed on it by tetrahedra, which have no smearing but converge more slowly with the k-mesh. The density, the spin and orbital moments and the elements' shares have a Gaussian smearing of 0.1 eV. The PAW data and the cutoff, of 627 eV, are the defaults of the DFT code.", "The remaining notes are on the crystal's structure and ground state.", "The magnetic order is undecided, since the lowest states are too close to rank with confidence."]}, "run_times": {"this_property": ["r²SCAN single point (6 atoms, 400 k-points, spin-polarised): 20 s on 4 vCPUs (Intel Xeon).", "NumPy and SciPy, dipolar sum over the spin density: 4 s on 4 vCPUs (Intel Xeon).", "r²SCAN single point with force-theorem magnetic anisotropy, continued from the converged state, 2 runs (6 atoms, 400 k-points, spin-polarised): 2.4 min (3,200-point k-mesh for the non-self-consistent bands) and 5.1 min (10,800-point k-mesh for the non-self-consistent bands) on 4 vCPUs (Intel Xeon).", "Together these used 32 vCPU-minutes."]}}